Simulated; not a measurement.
{"property": "XPS core-level shifts at a defect", "host": "monoclinic ZrO₂", "formula": "ZrO2", "space_group": "P2_1/c", "defect": "C on a site of O next to Ga on a site of Zr", "symbol": "C_O–Ga_Zr(+3)", "charge": 3, "series": ["Core-level shifts of C in monoclinic ZrO₂", "Core-level shifts of Ga in monoclinic ZrO₂", "Core-level shifts of the host's atoms around a guest on a site of O next to Ga on a site of Zr in monoclinic ZrO₂"], "method": "Every value is calculated by DFT, and not measured, in the plane-wave PAW program VASP 6.6.1. The cell has 144 sites, on a lattice from r²SCAN in our DFT code, with one mean-value k-point, a cutoff of 410 eV, a finer grid for the density than usual and the PAW files C, Ga_d_GW, O and Zr_sv. The start is the lowest state of this charge in an earlier search of many sites, shapes and spins, in r²SCAN and HSE06. Its relaxation is in the meta-GGA r²SCAN, as a closed shell. That state's bonds, charges and core levels are used to choose at most three atoms, within 5.5 Å of the defect. On that structure, r²SCAN, the screened hybrid HSE06 and the GGA PBEsol give each one's binding energy as the difference of two total energies (ΔSCF), without and with a whole core hole. Its electron leaves the cell, the valence electrons relax, and the atoms and the other core electrons are held. The hole has no spin, and there is no spin–orbit coupling. Such an energy holds a constant of the PAW file, so only its shift is given, from a reference in the same supercell. Our own code aligns each cell with the perfect one by its far atoms' core levels, and takes out the potential of a charged defect's images, as Kumagai and Oba's point charges (Phys. Rev. B 89, 195205) in the crystal's calculated static permittivity. Bader charges are from critic2, with the smooth valence density summed in the whole density's basins, so they can differ from all-electron ones. The warm-ups start from neutral atoms' density, which in a charged cell draws a harmless warning from VASP's mixer (BRMIX).", "definitions": "A positive shift is to a higher binding energy. It's that between two peaks of one sample, with one Fermi level, in the limit of few defects. A defect that moves the Fermi level also moves all the peaks together, which isn't counted. A charged defect's own potential is counted, with no screening by free carriers or by a nearby defect of the other sign. The initial-state part is from the Kohn–Sham core level in the ground state, and the screening part is the rest, which is negative where the electrons screen the hole better than at the reference. The final state is the one that an SCF with a closed shell reached, and there are no satellites, widths or intensities. Few atoms lie beside a dilute defect, so a shift doesn't show that its peak could be seen. A small v is a vacancy.", "lab_check": "This method missed its lab check, whose mark was a mean miss of 25%. On 36 shifts of a host's atom with one or two known bonds changed, r²SCAN's mean miss was 0.63 eV, or 56% of the measured shifts' mean size (59% in HSE06 and 52% in PBEsol). Of the 34 that were measured at 0.3 eV or more, it gave 33 the right sign and 1 almost no shift, but it gave the smaller shift of Si–H in silicon the wrong sign. All are lines of O, C, Si, Ge or As, so no metal's line was checked, and none was measured at a lone defect in a bulk crystal. They are of the same bond at a surface, at an interface or in a film, where its strain, screening and charge differ. Our shift was too large in 13 of the 14 where our defect was charged (mostly O–H), and too small in 15 of the 22 where it was neutral. On 6 shifts between two forms of a guest, mostly in heavily doped or implanted samples, r²SCAN's mean miss was 2.55 eV (89%), with every sign right. Most of that miss is from two shifts in SiO₂ between forms of opposite charge, which it made about 2.5 times too large.", "known_error": "In our tests in r²SCAN, a cell about twice as large moved 35 shifts at 16 charged defects by a mean 0.02 eV (1.5% of their mean size) and at most 0.08, and 12 shifts at 6 neutral ones by a mean 0.04 eV (6%) and at most 0.15, at a deep defect in silicon. A cutoff of 600 eV with harder PAW files for the light elements moved 20 shifts by a mean 0.01 eV (0.7%). Like atoms' core levels in the perfect cells differ by up to 0.04 eV, and mostly by under 0.01, so a shift of under 0.1 eV means little. Searching 61 defects again, with three times the random moves, found a lower state at 7 of their 183 stable charges (4%).", "lines": [{"line": "C 1s", "atom": "C1", "which": "the defect's own C", "neighbours_in_r²SCAN": "2 O at 1.28 Å and 1 Ga at 1.92 Å", "Bader_charge_in_r²SCAN_e": 1.3, "against": "the line of C_i(+4) in the same crystal", "note": "With the hole the lowest empty level lies only 0.16 eV in r²SCAN and 0.10 eV in PBEsol above the highest filled one, at this k-point. So some charge may have fallen towards that hole, or another final state may lie close by, and this shift is less sure. With the hole in the reference the lowest empty level lies only 0.04 eV in r²SCAN and 0.03 eV in PBEsol above the highest filled one, at this k-point, and the far atoms feel only part of the charge that they do of a hole in the perfect crystal (74% in PBEsol). So some charge may have fallen towards that hole, or another final state may lie close by, and this shift is less sure.", "shift_eV": {"r²SCAN": -3.13, "HSE06": -3.21, "PBEsol": -2.91}, "agreement_between_methods": "The three methods agree on the sign. They span 0.30 eV, or 10% of their mean size.", "parts_in_r²SCAN_eV": {"initial_state": -2.79, "screening": -0.34}, "alignment_and_images_included_in_r²SCAN_eV": -0.3, "reference_sites_in_r²SCAN": [{"neighbours": "3 O at 1.28 to 1.30 Å and 3 Zr at 2.48 to 2.87 Å", "Bader_charge_e": 2.3}]}, {"line": "Ga 2p", "atom": "Ga2", "which": "the defect's own Ga", "neighbours_in_r²SCAN": "1 C at 1.92 Å and 4 O at 1.92 to 2.00 Å", "Bader_charge_in_r²SCAN_e": 1.81, "against": "the line of Ga_Zr(-1) in the same crystal", "shift_eV": {"r²SCAN": 0.56, "HSE06": 0.59, "PBEsol": 0.57}, "agreement_between_methods": "The three methods agree on the sign. They span 0.03 eV, or 5% of their mean size.", "parts_in_r²SCAN_eV": {"initial_state": 0.74, "screening": -0.18}, "alignment_and_images_included_in_r²SCAN_eV": 0.65, "reference_sites_in_r²SCAN": [{"neighbours": "6 O at 1.93 to 2.25 Å", "Bader_charge_e": 1.99}]}, {"line": "O 1s", "atom": "O3", "which": "the O whose bonds the defect changes most, or one of several such, which is on or near a site of its own, 1.3 Å from the nearest part of the defect", "neighbours_in_r²SCAN": "1 C at 1.28 Å and 2 Zr at 2.17 to 2.43 Å", "Bader_charge_in_r²SCAN_e": -1.29, "against": "the line of O on the same kind of site in the perfect crystal", "shift_eV": {"r²SCAN": 3.41, "HSE06": 3.48, "PBEsol": 3.26}, "shift_from_the_mean_line_of_all_its_sites_eV": {"r²SCAN": 3.19, "HSE06": 3.23, "PBEsol": 3.04}, "agreement_between_methods": "The three methods agree on the sign. They span 0.22 eV, or 7% of their mean size.", "parts_in_r²SCAN_eV": {"initial_state": 2.79, "screening": 0.62}, "alignment_and_images_included_in_r²SCAN_eV": 0.41, "reference_sites_in_r²SCAN": [{"share": 0.5, "neighbours": "4 Zr at 2.15 to 2.27 Å", "Bader_charge_e": -1.36, "shift_from_the_mean_eV": 0.22}, {"is_this_atom's": true, "share": 0.5, "neighbours": "3 Zr at 2.05 to 2.16 Å", "Bader_charge_e": -1.3, "shift_from_the_mean_eV": -0.22}]}], "structure_in_r²SCAN": {"shape": "One C lies between the sites, with 2 O at 1.28 Å and 1 Ga at 1.92 Å. One Ga lies 0.78 Å from a 7-fold site of Zr, with 1 C at 1.92 Å and 4 O at 1.92 to 2.00 Å. A 3-fold site of O is empty, 2.18 Å from the C and 2.65 Å from the Ga. Those two atoms are 1.92 Å apart. The empty site of O is of kind 2 of 2, which has 3 Zr at 2.05 to 2.16 Å in the perfect crystal.", "largest_force_eV_per_Å": 0.03, "triplet_above_the_closed_shell_at_this_structure_and_k_point_eV": 2.73, "nearest_and_most_shifted_atoms": {"columns": "atom, x, y and z (Å from the defect's middle), Bader charge (e), and initial-state shift (eV; C 1s, Ga 2p, O 1s and Zr 3d) from its own site in the perfect crystal, or for one of the defect's own atoms from its reference", "rows": ["C1 -0.756 0.050 0.720 +1.30 -2.79", "Ga2 1.132 0.393 0.645 +1.81 +0.74", "O3 -1.047 -1.100 1.185 -1.29 +2.79", "O4 -1.662 0.897 0.406 -1.32 +2.69", "O5 1.185 1.750 1.999 -1.33 +0.52", "O6 1.857 -0.926 -0.547 -1.37 +0.88", "O7 1.529 1.779 -0.661 -1.34 +0.60", "O8 1.551 -0.842 2.163 -1.36 +0.60", "Zr9 0.960 -2.104 -2.159 +2.64 +0.68", "Zr10 -2.376 0.703 -1.760 +2.60 +0.85", "O11 -0.031 -1.101 -3.740 -1.32 +0.64", "O12 -0.904 1.965 -2.264 -1.31 +0.85", "O13 -0.917 -2.921 -2.260 -1.31 +0.55", "O14 3.744 1.242 0.301 -1.31 +0.46", "O15 -3.222 -0.960 -0.495 -1.36 +0.53", "Zr16 2.693 2.904 0.994 +2.67 +0.37", "Zr17 -2.610 2.910 1.043 +2.68 +0.80", "O18 -3.689 1.831 -0.666 -1.33 +0.81", "O19 1.908 -3.500 -3.305 -1.33 +0.83"]}, "references": {"C_i(+4)": "One C lies between the sites, with 3 O at 1.28 to 1.30 Å and 3 Zr at 2.48 to 2.87 Å.", "Ga_Zr(-1)": "One Ga lies on a 7-fold site of Zr, with 6 O at 1.93 to 2.25 Å."}, "primitive_cell_Å": ["5.1534 0.0000 -0.0098", "0.0000 5.2249 0.0000", "-0.8617 0.0000 5.2606"], "supercell_matrix": [[-1, -2, -1], [1, -2, 1], [-2, 1, 1]], "nearest_image_Å": 12.5}, "run_times": ["r²SCAN relaxation in VASP, with core levels and a triplet's single point, 3 runs (144 to 145 atoms): 1,028 to 1,756 s each on 16 vCPUs (AMD EPYC, Intel Xeon).", "r²SCAN relaxation of the perfect cell in VASP, with core levels (144 atoms): 244 s on 16 vCPUs (Intel Xeon).", "r²SCAN single point in VASP, and its Bader charges in critic2, 4 runs (144 to 145 atoms): 373 to 491 s each on 16 vCPUs (AMD EPYC).", "r²SCAN single points without a core hole and with each, in VASP, from a semilocal warm-up, 4 runs (144 to 145 atoms): 432 to 1,897 s each on 16 vCPUs (AMD EPYC, Intel Xeon).", "HSE06 single point without a core hole, in VASP, from a semilocal warm-up, 4 runs (144 to 145 atoms): 681 to 1,699 s each on 16 vCPUs (AMD EPYC, Intel Xeon).", "HSE06 single point with a core hole, in VASP, from a semilocal warm-up, 7 runs (144 to 145 atoms): 877 to 1,575 s each on 16 vCPUs (AMD EPYC).", "PBEsol single points without a core hole and with each, in VASP, from a semilocal warm-up, 4 runs (144 to 145 atoms): 292 to 1,016 s each on 16 vCPUs (AMD EPYC, Intel Xeon).", "PBEsol single point without a core hole, in VASP, from a semilocal warm-up (144 atoms): 203 s on 16 vCPUs (AMD EPYC)."]}